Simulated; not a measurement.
{"property": "local vibrational modes of a defect", "host": "germanium", "formula": "Ge", "defect": "Al on a site of Ge paired with an interstitial O", "symbol": "Al_Ge–O_i", "charge": "-1", "space_group_of_the_host": "Fd-3m", "series": ["Local modes of an interstitial O paired with another defect, in germanium", "Local modes of Al_Ge–O_i in germanium, by charge", "Local modes of Al_Ge–O_i(-1) across hosts"], "method": "Every value is calculated by DFT, and not measured, in the plane-wave PAW program VASP 6.6.1, and is in the meta-GGA r²SCAN unless it's under another method's name. The cell has 64 sites, on the measured lattice (at 298 K, doi:10.1107/S0021889875010965), with a shifted 2×2×2 k-mesh, a cutoff of 500 eV and the PAW files Al, Ge_d and O_GW_new. Its charge has a uniform background, and its forces no correction for that. Each run began with a rough one in PBEsol, from neutral atoms, whose mismatch in charge can set off a BRMIX warning there. The form and spin that it starts from were the lowest at this charge in HSE06, in a search of many sites, shapes and spins in our DFT code, on an earlier build, in which this charge is stable for some Fermi levels. That leaves out states whose carrier spreads into the host's bands. Such a search misses a lower form in about 4% of cases. r²SCAN relaxed that start, and moved each light atom (O#2 and Al#1) by ±0.02 Å along three axes. The other force constants began as the perfect supercell's in r²SCAN, with guessed springs for new bonds. Those that a local mode needs were then calculated, by further moves along it, until at least 95% of it lay along calculated moves. That analysis is by our own code. To compare methods, r²SCAN, the screened hybrid HSE06 and the GGAs PBEsol and RPBE were each set to relax the defect in a cell of 64 sites with one k-point, and to move it there along the highest of those modes, up to three (only the highest of a degenerate set), allowing for a small change in their shape. All keep that one lattice. Each method's own would change its values. There is no dispersion term, spin–orbit coupling, temperature or zero-point expansion of the lattice.", "lab_check": "For modes of heavier atoms, r²SCAN passed a check against 45 measured lines in semiconductors, with none in an oxide. It found no mode for one. Its harmonic values of the rest were 2.0% off on average and 9% at worst, and its changes between defects in one host were 8% off, with the right sign in 269 of the 270 that were over 3%. HSE06 was about 2% off, and PBEsol and RPBE 3 to 4% too low. Over both H and heavier atoms, 45 isotope shifts were 4.6% off. Most of the measured lines were read in abstracts, reviews and tables, and no mode in a gap of the host's bands was among them.", "known_error": "No larger cell was tried in this host. In silicon, a cell of this size with this k-mesh mostly gave wavenumbers up to 3% lower than one of 216 sites, and another structure for H beside Pt or Ag. Harder PAW files at 950 eV changed 115 defects' modes by 0.5% on average and 7% at most. Moving every atom changed three defects' by at most 0.2%. A mode near a band's edge can count as local in one cell and not in another, and one can be missed if it's weakly localised, above all in a gap, or if it lies mostly on a displaced neighbour. Under 1,000 cm⁻¹ HSE06's values, which come from its forces, are now and then rough. ", "definitions": "A local mode here lies outside the perfect crystal's phonon bands (over 1% above their top, or in a gap and 2.5% clear of them), and has at least 30% of its kinetic energy on the light atoms and their neighbours. The defect's other atoms may have modes of their own, which are given apart, and only where they were calculated and lie over 2% above the bands. The point group is that of the atoms within about 3 Å of the defect, to 0.05 Å. Modes that it makes degenerate are given as one, at their mean, since the cell's shape and its k-points can split them, and can lower the point group too. Wavenumbers are harmonic unless they're called anharmonic, and are for each element's commonest isotope. Whether a mode shows in infrared absorption or Raman scattering isn't calculated. A light atom's force constants and own wavenumbers are with every other atom held, along its three principal axes, and aren't lines of a spectrum. Its quartiles are those of the wavenumbers among which its kinetic energy along that axis is shared once all atoms move. Inside the host's bands these are rough, since they rest mostly on the perfect crystal's force constants, and are no sharp lines. A small v is a vacancy.", "structure_in_r²SCAN": {"shape": "One Al lies on a 4-fold site of Ge, with 1 O at 1.70 Å and 3 Ge at 2.41 to 2.42 Å. One O lies between the sites, with 1 Al at 1.70 Å and 1 Ge at 1.75 Å. Those two atoms are 1.70 Å apart.", "point_group": "Cs", "atoms_Å": {"Al#1": "0.000 0.000 0.000", "O#2": "0.637 1.442 0.630", "Ge#3": "1.840 1.852 1.840", "Ge#4": "-1.379 1.415 -1.378", "Ge#5": "1.612 -1.338 -1.209", "Ge#6": "-1.209 -1.336 1.614"}, "largest_force_left_eV/Å": 0.007}, "electrons_in_r²SCAN": {"net_spin_μB": 0, "least_gap_within_one_spin_at_the_k_point_eV": 0.8, "energies_of_other_net_spins_above_it_unrelaxed_with_64_sites_and_one_k_point_eV": {"2 μB": 0.86}}, "top_of_the_host's_phonon_bands_in_r²SCAN": "297 cm⁻¹, from the force constants of a perfect cell of 216 sites.", "local_modes": [{"r²SCAN_wavenumber_cm⁻¹": 953, "degeneracy": 1, "lies": "221% above the host's phonon bands", "motion": "It's shared by Al#1 and O#2.", "shares_of_its_kinetic_energy": {"O#2": 0.81, "Al#1": 0.16, "Ge#3": 0.03}, "moves_for_a_longest_of_1": {"Al#1": "-0.12 -0.30 -0.12", "O#2": "0.55 0.63 0.55", "Ge#3": "-0.06 -0.02 -0.06"}, "changes_of_bonds_with_those_moves": {"Al#1–O#2": 1.29, "O#2–Ge#3": -0.99, "Al#1–Ge#5": -0.15, "Al#1–Ge#6": -0.15}, "direction_of_O#2's_move": "4° from a ⟨111⟩ direction", "isotopes_in_r²SCAN": [{"change": "¹⁸O in place of ¹⁶O at O#2", "wavenumber_cm⁻¹": 909, "shift_cm⁻¹": -43.7}], "by_method_with_64_sites_and_one_k_point_cm⁻¹": {"r²SCAN": 955, "HSE06": 968, "PBEsol": 891, "RPBE": 879}, "methods'_range_as_%_of_their_mean": 9.6}, {"r²SCAN_wavenumber_cm⁻¹": 536, "degeneracy": 1, "lies": "81% above the host's phonon bands", "shares_of_its_kinetic_energy": {"Al#1": 0.43, "O#2": 0.37, "Ge#3": 0.19}, "moves_for_a_longest_of_1": {"Al#1": "-0.25 -0.76 -0.24", "O#2": "-0.61 0.51 -0.61", "Ge#3": "0.23 0.07 0.23"}, "changes_of_bonds_with_those_moves": {"Al#1–O#2": 0.81, "O#2–Ge#3": 1.05, "Al#1–Ge#4": 0.18, "Al#1–Ge#5": -0.42, "Al#1–Ge#6": -0.43}, "direction_of_Al#1's_move": "25° from a ⟨100⟩ direction", "isotopes_in_r²SCAN": [{"change": "¹⁸O in place of ¹⁶O at O#2", "wavenumber_cm⁻¹": 525, "shift_cm⁻¹": -11.2}], "by_method_with_64_sites_and_one_k_point_cm⁻¹": {"r²SCAN": 531, "HSE06": 531, "PBEsol": 515, "RPBE": 518}, "methods'_range_as_%_of_their_mean": 3.1}, {"r²SCAN_wavenumber_cm⁻¹": 392, "degeneracy": 1, "lies": "32% above the host's phonon bands", "motion": "It mainly stretches Ge#4–Al#1.", "shares_of_its_kinetic_energy": {"Al#1": 0.74, "Ge#4": 0.17, "Ge#5": 0.03, "Ge#6": 0.02}, "moves_for_a_longest_of_1": {"Al#1": "0.63 -0.53 0.57", "O#2": "0.04 -0.16 0.04", "Ge#3": "-0.05 -0.02 -0.05", "Ge#4": "-0.17 0.16 -0.17", "Ge#5": "-0.09 0.07 0.05", "Ge#6": "0.04 0.06 -0.07"}, "changes_of_bonds_with_those_moves": {"Al#1–O#2": -0.11, "Al#1–Ge#4": 1.29, "Al#1–Ge#5": -0.55, "Al#1–Ge#6": -0.46}, "direction_of_Al#1's_move": "4° from a ⟨111⟩ direction", "note": "In a cell of 64 sites with one k-point it changed its shape, or by over 6%, so its value is less sure, and the methods aren't compared on it."}, {"r²SCAN_wavenumber_cm⁻¹": 390, "degeneracy": 1, "lies": "31% above the host's phonon bands", "motion": "Al#1 moves to and fro between Ge#5 and Ge#6, lengthening one distance as it shortens the other: an asymmetric stretch.", "shares_of_its_kinetic_energy": {"Al#1": 0.76, "Ge#6": 0.12, "Ge#5": 0.11}, "moves_for_a_longest_of_1": {"Al#1": "0.68 0.02 -0.73", "O#2": "-0.04 0.01 0.04", "Ge#5": "-0.17 0.12 0.11", "Ge#6": "-0.12 -0.12 0.17"}, "changes_of_bonds_with_those_moves": {"Al#1–Ge#5": -1.04, "Al#1–Ge#6": 1.08}, "direction_of_Al#1's_move": "2° from a ⟨110⟩ direction"}], "light_atoms_in_r²SCAN": [{"atom": "O#2", "neighbours_Å": {"Al#1": 1.698, "Ge#3": 1.754}, "angle_between_them_°": 135, "principal_axes": [{"axis": "-0.57 -0.59 -0.57", "force_constant_eV/Å²": 44.2, "own_wavenumber_cm⁻¹": 867, "quartiles_cm⁻¹": [950, 950, 950]}, {"axis": "0.41 -0.80 0.42", "force_constant_eV/Å²": 6.98, "own_wavenumber_cm⁻¹": 345, "quartiles_cm⁻¹": [190, 220, 540]}, {"axis": "-0.71 0.01 0.70", "force_constant_eV/Å²": 0.97, "own_wavenumber_cm⁻¹": 128, "quartiles_cm⁻¹": [30, 130, 140]}]}, {"atom": "Al#1", "neighbours_Å": {"O#2": 1.698, "Ge#4": 2.409, "Ge#5": 2.419, "Ge#6": 2.419}, "principal_axes": [{"axis": "-0.31 -0.90 -0.31", "force_constant_eV/Å²": 28.5, "own_wavenumber_cm⁻¹": 536, "quartiles_cm⁻¹": [200, 540, 540]}, {"axis": "-0.76 0.43 -0.48", "force_constant_eV/Å²": 11.9, "own_wavenumber_cm⁻¹": 347, "quartiles_cm⁻¹": [270, 390, 390]}, {"axis": "-0.56 -0.09 0.82", "force_constant_eV/Å²": 11.9, "own_wavenumber_cm⁻¹": 346, "quartiles_cm⁻¹": [390, 390, 390]}]}], "bonds_by_method_with_64_sites_and_one_k_point_Å": {"Al#1–O#2": {"r²SCAN": 1.696, "HSE06": 1.693, "PBEsol": 1.713, "RPBE": 1.718}}, "host_crystal": {"primitive_cell_Å": ["0.0000 2.8289 -2.8289", "-2.8285 -2.8288 0.0000", "0.0000 2.8289 2.8289"], "supercell_matrices": {"64 sites": [[2, 4, 2], [2, 0, 2], [2, 0, -2]]}}, "run_times": ["r²SCAN relaxation, force constants and local modes, in VASP, in the small cell, on a 2×2×2 k-mesh (65 atoms): 7,009 s on 32 vCPUs (AMD EPYC).", "r²SCAN relaxation and displacements, in VASP, in the small cell (65 atoms): 2,061 s on 16 vCPUs (AMD EPYC).", "HSE06 relaxation and displacements, in VASP, in the small cell (65 atoms): 4,436 s on 32 vCPUs (Intel Xeon).", "PBEsol relaxation and displacements, in VASP, in the small cell (65 atoms): 1,031 s on 16 vCPUs (AMD EPYC).", "RPBE relaxation and displacements, in VASP, in the small cell (65 atoms): 1,709 s on 16 vCPUs (Intel Xeon).", "r²SCAN single point at another spin, in VASP, in the small cell (65 atoms): 217 s on 32 vCPUs (Intel Xeon)."]}